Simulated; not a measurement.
{"title": "V dissolved in Mo₂C", "series": ["Guests in Mo₂C, between the sites", "Guests in Mo₂C, on the Mo site", "V in conducting carbides, between the sites", "V in conducting carbides, on a metal's site"], "method": "Plane-wave PAW DFT in our DFT code, in a neutral periodic cell of the ideal crystal, of fixed size, at 0 K, with no zero-point energy or spin–orbit coupling. The learned potential PET-OMat-S 1.0 proposed starting structures, and gives none of the values. r²SCAN relaxed them with quicker settings: a 2×2×2 k-mesh, a smearing of 0.2 eV, coarser grids, larger cores for a host's late metals, and plane waves that fade out around 390 eV. r²SCAN's energies are single points at those structures, on a 6×6×5 mesh (interpolated from a coarser one) with that cutoff at 450 eV and a search for lower electronic and magnetic states, and are extrapolated from a smearing of 0.1 eV to none. PBEsol, RPBE and optB86b-vdW gave single points on the coarse mesh, with spin only where r²SCAN has moments and with those structures stretched to each one's own lattice, and take r²SCAN's correction for the mesh.", "definitions": "A solution energy is that of putting one guest atom in the crystal, and is positive where that costs energy. The guest comes from body-centred cubic V. A removed host atom goes to a reservoir at either of two limits. Each is where the host meets that pure element (body-centred cubic Mo; diamond) or, if that comes first, where the other element's vacancies cost nothing. Each method has its own limits, which are named as in r²SCAN. These are outer bounds, which ignore antisites, the host's other compounds and any that the guest would form. A relaxation volume is by how much the defect would swell the crystal at a fixed shape (which the bulk modulus also assumes), from the cell's pressure. The strain energy is roughly what that swelling would take off the solution energy, and hasn't been taken off. A route's highest saddle includes the making of any vacancy, and so is its activation energy in equilibrium, along its easiest direction. Routes and sites that aren't listed aren't compared, and may be lower.", "known_errors": "These solution energies haven't been checked against measurements. Interstitials' barriers in compounds haven't been checked against measurements. In compounds, activation energies were on average 51% off the measured ones, and 9 of 10 were too high. That misses our mark for the values. In tests, a final mesh 1.6 times as dense moved 9 solution energies by 0.03 eV on average (0.9% of their size, and 0.06 eV at most). Cells of twice the size moved 15 solution energies by 0.05 eV on average (1.4% of their size, and 0.19 eV at most). VASP in our DFT code's place moved 9 solution energies by 0.01 eV on average (0.3% of their size, and 0.03 eV at most).", "doubts": ["Some of these results are doubtful; see the notes after them."], "host": {"name": "Mo₂C", "structure": "anti-α-PbO₂ type", "space_group": "Pbcn (60)", "r²SCAN lattice constants, Å": [4.725, 6.052, 5.209], "r²SCAN bulk modulus, GPa": 308, "supercell": "144 sites, at least 12.05 Å from their images", "formation energy, eV per atom": {"r²SCAN": -0.17, "PBEsol": -0.2, "RPBE": -0.18, "optB86b-vdW": -0.19}, "r²SCAN mean Bader charges, e": {"Mo": 0.8, "C": -1.61}, "r²SCAN chemical potentials, in eV from the pure elements'": {"Mo-rich": {"Mo": 0.0, "C": -0.51}, "C-rich": {"Mo": -0.25, "C": 0.0}}}, "sites": {"on the Mo site": {"solution energy, eV": {"against pure Mo": {"r²SCAN": -0.76, "PBEsol": -0.64, "RPBE": -0.65, "optB86b-vdW": -0.65}, "Mo-rich": {"r²SCAN": -0.76, "PBEsol": -0.64, "RPBE": -0.65, "optB86b-vdW": -0.65}, "C-rich": {"r²SCAN": -1.02, "PBEsol": -0.94, "RPBE": -0.92, "optB86b-vdW": -0.93}}, "agreement": "r²SCAN, PBEsol, RPBE and optB86b-vdW put its value against pure Mo from -0.76 to -0.64 eV, a spread of 16% of r²SCAN's value.", "in r²SCAN": {"guest's nearest atoms' distances, Å": {"C": [2.03, 2.04, 2.09]}, "guest's Bader charge, e": 1.19, "guest's Bader volume, Å³": 9.9, "guest's moment, μB": 0.0, "relaxation volume, Å³": -2.4, "those distances in the perfect crystal, Å": {"C": [2.1, 2.1, 2.13]}, "guest's distance from the site, Å": 0.02, "largest move of a host atom, Å": 0.06, "strain energy of the fixed cell, eV": 0.0, "atoms around the guest (x y z from it, Å)": "C -1.16 -0.03 1.67; C -1.16 1.43 -0.89; C 1.12 -1.52 -0.88; Mo 2.31 1.46 0.81; Mo -2.38 1.45 0.81; Mo 2.30 -0.01 -1.78; Mo 2.34 -1.55 0.81; Mo -2.35 -1.56 0.81; Mo 0.01 1.46 2.59; Mo -2.40 -0.01 -1.78; Mo 0.01 1.46 -2.61; Mo -0.04 3.00 -0.01; Mo -0.04 -1.56 2.60; Mo -0.04 -3.04 -0.01; Mo -0.04 -1.57 -2.61"}}, "added, as an interstitial": {"solution energy, eV": {"r²SCAN": 3.96, "PBEsol": 4.01, "RPBE": 4.04, "optB86b-vdW": 3.84}, "agreement": "r²SCAN, PBEsol, RPBE and optB86b-vdW put it from 3.84 to 4.04 eV, a spread of 5% of r²SCAN's value.", "in r²SCAN": {"form": "The guest lies off the sites, 1.55 Å from the nearest. Empty or shared site: Mo (1.6 Å from the guest). An atom of Mo (2.3 Å from the guest) lies off the sites, 2.19 Å from an atom of C.", "guest's nearest atoms' distances, Å": {"C": [2.2, 2.32, 2.33, 2.38], "Mo": [2.27, 2.31, 2.42, 2.54, 2.57, 2.75]}, "guest's Bader charge, e": 0.87, "guest's Bader volume, Å³": 8.9, "guest's moment, μB": 0.0, "relaxation volume, Å³": 12.2, "atoms around the guest (x y z from it, Å)": "C -2.12 -0.47 0.36; Mo -1.62 1.40 -0.76; Mo 1.50 -0.58 -1.66; C 0.05 2.28 0.40; C 0.02 0.91 -2.14; C 2.29 -0.54 0.35; Mo 1.48 1.10 1.56; Mo -1.16 -2.21 -0.45; Mo -1.09 -0.61 2.24; Mo 1.24 -2.09 1.29; Mo 1.23 2.39 -1.30; C 0.06 0.95 3.08; Mo -1.08 -0.59 -3.07; Mo -1.12 2.40 2.11", "strain energy of the fixed cell, eV": 0.08}}}, "compared": {"Mo-rich": {"lowest of these sites": {"r²SCAN": "Mo site", "PBEsol": "Mo site", "RPBE": "Mo site", "optB86b-vdW": "Mo site"}, "each route's highest saddle over the guest on its lowest site, eV": {"as an interstitial": {"r²SCAN": 5.75, "PBEsol": 5.68, "RPBE": 5.62, "optB86b-vdW": 5.5}, "by Mo vacancies": {"r²SCAN": 5.05, "PBEsol": 5.6, "RPBE": 4.99, "optB86b-vdW": 5.29}}, "lowest of these routes": {"r²SCAN": "by Mo vacancies", "PBEsol": "by Mo vacancies", "RPBE": "by Mo vacancies", "optB86b-vdW": "by Mo vacancies"}}, "C-rich": {"lowest of these sites": {"r²SCAN": "Mo site", "PBEsol": "Mo site", "RPBE": "Mo site", "optB86b-vdW": "Mo site"}, "each route's highest saddle over the guest on its lowest site, eV": {"as an interstitial": {"r²SCAN": 6.01, "PBEsol": 5.98, "RPBE": 5.89, "optB86b-vdW": 5.78}, "by Mo vacancies": {"r²SCAN": 4.79, "PBEsol": 5.3, "RPBE": 4.72, "optB86b-vdW": 5.01}}, "lowest of these routes": {"r²SCAN": "by Mo vacancies", "PBEsol": "by Mo vacancies", "RPBE": "by Mo vacancies", "optB86b-vdW": "by Mo vacancies"}}}, "notes_on_the_results": {"doubts": ["The route by Mo vacancies has doubts, which its own record lists."]}, "run_times": ["r²SCAN relaxation of the perfect supercell, in our DFT code (144 atoms): 133 s on 16 vCPUs (AMD EPYC).", "r²SCAN single points at the full cutoff, on the fine mesh with a search for lower electronic states, and on the coarse mesh, in our DFT code (144 atoms): 696 s on 32 vCPUs (AMD EPYC).", "single points in PBEsol, RPBE, optB86b-vdW, in our DFT code (144 atoms): 395 s on 8 vCPUs (AMD EPYC).", "relaxations of a reference crystal or molecule in each functional, in our DFT code, 8 runs (1 to 12 atoms): 5 to 66 s each on 8 vCPUs (AMD EPYC, Intel Xeon).", "a search for single sites' forms with the learned potential PET-OMat-S 1.0, which only proposes structures (144 atoms): 61 s on 4 vCPUs (Intel Xeon).", "r²SCAN relaxations of one site, in our DFT code (144 atoms): 449 s on 8 vCPUs (AMD EPYC 9755).", "r²SCAN single points at the full cutoff, on the fine mesh with a search for lower electronic states, and on the coarse mesh, in our DFT code, 5 runs (144 to 145 atoms): 44 to 62 s each on one H100.", "single points in PBEsol, RPBE, optB86b-vdW, in our DFT code, 2 runs (144 to 145 atoms): 12 to 36 s each on one H100.", "a search for forms and paths with the learned potential PET-OMat-S 1.0, which only proposes structures (145 atoms): 1,302 s on 8 vCPUs (AMD EPYC).", "a stretch of the search for the lowest path, which is many r²SCAN relaxations and elastic bands, in our DFT code (145 atoms): 491 s on one H100."]}